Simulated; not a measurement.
{"formula": "BaSrRh2Ge2", "space_group": "P4mm", "property": "orbital make-up of the electronic states", "method": {"name": "r²SCAN+rVV10, with Löwdin's projections of the states", "program": "our DFT code", "known_error": "In our tests on 61 crystals, our DFT code and VASP agreed within 0.05 eV on a centre and 1 point on a share nine times in ten, but another choice of orbitals often changes a share by 10 to 60% of itself, and typically moves a centre by 0.1 eV, or by 0.3 for an early metal's d and 0.7 for a metal's p."}, "notes": ["Our DFT code projects the states on free atoms' orbitals, made orthogonal by Löwdin's method, and our own script averages over energy, so counts and shares are approximate.", "A shell's centre is the mean energy of the middle 80% of its filled states, over all its element's atoms, and its marks are the means around their 10% and 90% points. Its count includes its share of the bonds, so a formally empty shell has one too.", "Energies are from the Fermi level, and states are counted down to −12 eV, or −17 for Ba 5p, Ge 4s and Ge 4p. A shell may have gaps between its marks, so its centre is a mean and needn't be a level. Weight in a distant band can pull a mark far out, and the centre too.", "Densities of states are of both spins, and are converged to about 5%, except beside narrow peaks and in dips. Those at the Fermi level are averaged over about 0.1 eV, so beside a steep edge they take in its tail.", "The rest of the states lies in shells that aren't named, such as most elements' outer s, or in no orbital, as between the atoms. Most metals' empty p shells aren't projected on, so their neighbours' counts and shares take in part of that weight.", "The empty d shells of Ba and Sr are projected on for the shares, and not for the counts.", "The d shells of Ba and Sr are wide enough to take in part of the neighbours' states, so their weight at the Fermi level can be too high.", "These states are calculated without spin–orbit coupling, which would split Ba 5p."], "values": {"filled_shells": {"Ba 5p": {"electrons_per_atom": 6.0, "centre_eV": -13.96, "lower_mark_eV": -14.3, "upper_mark_eV": -13.6}, "Rh 4d": {"electrons_per_atom": 8.4, "centre_eV": -2.83, "lower_mark_eV": -4.8, "upper_mark_eV": -1.3}, "Ge 4s": {"electrons_per_atom": 1.6, "centre_eV": -8.74, "lower_mark_eV": -9.8, "upper_mark_eV": -3.3}, "Ge 4p": {"electrons_per_atom": 3.2, "centre_eV": -2.96, "lower_mark_eV": -4.8, "upper_mark_eV": -0.7}}, "states_at_the_fermi_level_per_eV_per_atom": 0.51, "mean_states_per_eV_per_atom_in_ranges_from_the_fermi_level": {"−1.5 to 0 eV": 0.58, "−0.3 to 0 eV": 0.78, "0 to 0.3 eV": 0.38, "0 to 1.5 eV": 0.62}, "shares_at_the_fermi_level_percent": {"Ba 5d": 25, "Rh 4d": 19, "Sr 4d": 18, "Ge 4p": 17, "Ge 4s": 4, "the rest": 17}, "states_at_the_fermi_level_per_eV_per_atom_of_its_element": {"Ba 5d": 0.76, "Sr 4d": 0.56, "Rh 4d": 0.29, "Ge 4s": 0.056, "Ge 4p": 0.26}}, "structure": {"cell": {"a": 4.155, "c": 9.228}, "sites": [["Ba", "1a", 0, 0, 0], ["Sr", "1b", 0.5, 0.5, 0.3994], ["Rh", "2c", 0.5, 0, 0.684], ["Ge", "1a", 0, 0, 0.5432], ["Ge", "1b", 0.5, 0.5, 0.8244]], "relaxed_in": "r²SCAN+rVV10", "starting_structure": "a calculated one from the Open Quantum Materials Database"}, "ground_state": {"method": "r²SCAN+rVV10", "program": "our DFT code", "energy_above_hull_meV_per_atom": 2, "magnetic_order": "none"}, "notes_on_the_results": {"notes": ["Within 1.5 eV of the Fermi level the density of states, per eV and atom and averaged over about 0.1 eV, is highest (1.45) at the lower end of that range. Within 1.5 eV of the Fermi level it is lowest (0.24) at −0.60 eV."]}, "run_times": {"this_property": ["Our DFT code, r²SCAN+rVV10 single point with density of states, 2 runs (6 atoms, 324 k-points, 1,792-point k-mesh for the density of states): 22 s each on 16 vCPUs (AMD EPYC).", "Of these, the runs added for the analysis of the shells (methods run: r²SCAN+rVV10) used 5.9 vCPU-minutes.", "Of these, the runs added for the analysis of the Fermi level (methods run: r²SCAN+rVV10) used 5.9 vCPU-minutes.", "A calculation may also rest on runs that weren't added for it."]}}